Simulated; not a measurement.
{"formula": "SrBi", "space_group": "P4/mmm", "property": "relaxed structure and formation energy", "method": {"name": "r²SCAN+rVV10", "program": "dft"}, "notes": ["A learned potential took the relaxation's first steps, and DFT finished it. No distortion of lower symmetry was looked for, except any that an order of spins or orbitals brings, so the crystal may be unstable against one.", "The values with spin–orbit coupling rest on a further run, with no atom moved. All the others leave it out.", "The hull is built from a list of measured and predicted phases of these elements, in the same method. Most of those were relaxed by a learned potential and then loosely by DFT, which in a few left the potential's cell as it was.", "Without spin–orbit coupling, which lowers free atoms of Tl, Pb, Bi and Po, the cohesive energy is too high.", "The states at the Fermi level are averaged over about 0.1 eV.", "The formation energy is relative to fcc Sr (ferromagnetic in r²SCAN+rVV10, unlike the real metal; the moments lower that metal by about 8 meV per Sr atom) and rhombohedral Bi."], "caution": "Some of these results are doubtful; see the notes after them.", "values": {"formation_energy_eV_per_atom": -0.939, "energy_above_hull_meV_per_atom": 82, "cohesive_energy_eV_per_atom": 3.18, "band_gap_eV": 0.0, "states_at_fermi_level_per_eV_per_atom": 0.5, "unenhanced_sommerfeld_coefficient_mJ_per_K2_per_mol_of_atoms": 1.18, "density_g_per_cm3": 7.23, "volume_Å3_per_atom": 34.06, "magnetic_order": "none", "formation_energy_with_spin_orbit_eV_per_atom": -0.942, "band_gap_with_spin_orbit_eV": 0.0, "states_at_fermi_level_with_spin_orbit_per_eV_per_atom": 0.67, "dimensions_of_bonding": 3, "is_polar": false, "nearest_neighbours_Å": {"Sr–Bi": 3.56}, "neighbours": {"Sr": "8 Bi at 3.56 Å and 2 Sr at 3.61 Å", "Bi": "8 Sr at 3.56 Å and 2 Bi at 3.61 Å"}, "lowest_mixture_of_other_formulas": [{"formula": "Sr11Bi10", "space_group": "I4/mmm", "share_of_atoms": 0.808, "formation_energy_eV_per_atom": -1.06, "structure_is_from": "the Materials Project"}, {"formula": "Sr2Bi3", "space_group": "Pnna", "share_of_atoms": 0.192, "formation_energy_eV_per_atom": -0.855, "structure_is_from": "the Materials Project"}], "energy_above_that_mixture_meV_per_atom": 82}, "structure": {"cell": {"a": 4.345, "c": 3.608}, "sites": [["Sr", "1a", 0, 0, 0], ["Bi", "1d", 0.5, 0.5, 0.5]], "relaxed_in": "r²SCAN+rVV10", "before_relaxation": {"source": "a calculated one from the Alexandria database", "space_group": "P4/mmm", "cell": {"a": 4.365, "c": 3.725}, "sites": [["Sr", "1a", 0, 0, 0], ["Bi", "1d", 0.5, 0.5, 0.5]]}}, "notes_on_the_results": {"notes": ["Another structure of this formula, one built by analogy with a form of SrAs, in space group P-62m, lies 75 meV per atom below the crystal. That structure has a formation energy of −1.014 eV per atom and 39.1 Å³ per atom, and is listed with 12 atoms in its primitive cell. On its own mesh of k-points, that structure's gap is zero in r²SCAN+rVV10.", "No moments survive from a start with parallel spins. The first, coarse run had moments, which died in the relaxation.", "Spin–orbit coupling's change in the states at the Fermi level is so large that it may come from a sharp peak in the density of states, and is then unreliable."], "on_the_method": {"known_error": "On compounds with a large volume per atom in our tests, it missed measured formation enthalpies by 0.06 eV per atom and volumes by 1.7% on average. Its competing phases and elements may have used any of our builds. Put on one zero, their energies agreed within 0.13 meV per atom in nine of ten, but about one magnetic run in fifty ended in another state."}}, "run_times": {"relaxation_and_ground_state": ["The learned potential PET-MAD, first guess at the structure, which DFT may not use (2 atoms): 16 s on 4 vCPUs (AMD EPYC).", "r²SCAN+rVV10 single point, 3 runs (2 atoms): from 9 s (768 k-points, light settings) to 14 s (768 k-points, spin-polarised, light settings) on 4 vCPUs (Intel Xeon), summing to 33 s.", "r²SCAN+rVV10 relaxation, 3 runs (2 atoms): from 7 s (3,042 k-points, 5 steps) to 10 s (1,296 k-points, spin-polarised, 4 steps) on 16 vCPUs (Intel Xeon), summing to 27 s.", "r²SCAN+rVV10 single point with band energies (2 atoms, 686 k-points, bands at 291 k-points): 11 s on 4 vCPUs (Intel Xeon).", "r²SCAN+rVV10 single point with density of states (2 atoms, 2,000 k-points): 19 s on 4 vCPUs (Intel Xeon).", "r²SCAN+rVV10+SOC single point with density of states (2 atoms, 2,000 k-points): 12 s on 16 vCPUs (Intel Xeon).", "Together these used 16 vCPU-minutes."]}}